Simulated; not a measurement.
{"formula": "SrSe", "space_group": "Fm-3m", "property": "the optical frequencies, with the atoms that move in each", "method": {"name": "lattice dynamics at Γ, starting from the crystal as relaxed in rev-vdW-DF2", "program": "VASP 6.6.1", "run_in": "rev-vdW-DF2", "as_run": ["VASP calculated the vibrations at Γ from displacements in rev-vdW-DF2, for the relaxed crystal."], "in_general": "The harmonic frequencies at the zone centre of the primitive cell are calculated in the ground state's own method and magnetic order, for a metal or an insulator. They leave out the longitudinal shift, anharmonicity and the rest of the zone, so they can't show that a crystal is stable. Against 15 or more crystals' measurements, r²SCAN's and HSE06's highest frequency was typically 2 or 3% off, more if soft. Our DFT code gives the force constants, or VASP the forces on displaced atoms, from which our own scripts take them. The scripts impose the crystal's symmetry and the acoustic sum rule, and find the modes."}, "notes": ["VASP calculated the vibrations at Γ from displacements in rev-vdW-DF2, for the relaxed crystal."], "values": {"lowest_optical_vibration_at_Γ_in_cm⁻¹": 137, "highest_vibration_at_Γ_without_the_longitudinal_shift_in_cm⁻¹": 137}, "structure": {"cell": {"a": 6.244}, "sites": [["Sr", "4a", 0, 0, 0], ["Se", "4b", 0.5, 0.5, 0.5]], "relaxed_in": "rev-vdW-DF2", "starting_structure": "a measured one from the Crystallography Open Database"}, "notes_on_the_results": {"notes": ["Optical vibrations at Γ in cm⁻¹: 137 (×3). Its kinetic energy is 53% Se and 47% Sr. In a polar crystal these are the transverse frequencies.", "Each element's frequency in cm⁻¹, if one of its atoms moved in every primitive cell, all in step, with the other atoms held, as a root mean square over sites and directions: Sr 94 and Se 99. The root mean square of all the frequencies at Γ, with the three acoustic ones as zero, is 97 cm⁻¹."]}, "run_times": {"this_calculation": ["VASP, rev-vdW-DF2 forces in one displaced cell for Γ phonons, 2 runs (2 atoms, 6×6×6 k-mesh): 24 to 28 s each on 16 vCPUs (Intel Xeon)."]}}